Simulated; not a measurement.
{"formula": "La3AgIn2", "space_group": "P4/mmm", "property": "optical response and colour of a metal", "method": {"name": "r²SCAN", "program": "dft", "known_error": "In our tests on 21 metals, its reflectance near 633 nm missed the measured one by 4 percentage points in the median, but by 19 to 28 in copper, TiN and AuAl₂, and in an earlier test by 38 in VN."}, "notes": ["The spectrum is that of independent particles, without local fields or spin–orbit coupling. The free electrons' damping isn't calculated, but taken as 0.1 eV. The transitions between bands are smeared by 0.1 eV, and their lifetimes, which would smooth peaks and dips, are left out.", "A reflectance is a flat surface's at normal incidence, and the colour is that of its mirror reflection in daylight. They and ε are means over polarisations. The film is free-standing and has that mean ε, and the sunlight is AM1.5G. The sphere is far smaller than the wavelength, and a value for a range is a mean over photon energy.", "These are the figures of the magnetic order that is given, and can change much with that order. The plasma energy and colour can be far off if the moments are false. r²SCAN misplaces the f levels of La, so the transitions from or to them are unreliable.", "The lowest plasmon is taken as the first energy at which ε₁ rises through zero with an ε₂ under 2, or under 5 if that zero is sharp. The strongest peak of energy loss can lie far higher. Over 8 eV ε₁ often grazes zero, so the plasmon can be many eV wide, and another zero could have counted. Its energy hasn't been tested against measurement."], "caution": "The crystal's structure or ground state is in some doubt; see the notes after the results.", "values": {"unscreened_plasma_energy_of_free_electrons_eV": 3.44, "polarisation_of_plasmon_and_onset": "none, as they are those of the mean ε", "lowest_plasmon_eV": 11.32, "interband_onset_eV": null, "reflectance_percent": {"450 nm": 54, "550 nm": 60, "633 nm": 60, "650 nm": 60}, "permittivity_at_633_nm": {"ε1": -5.4, "ε2": 22}, "interband_ε2": {"0.5 eV": 32, "0.75 eV": 40, "1 eV": 41, "1.25 eV": 34, "1.5 eV": 26, "2 eV": 21, "3 eV": 9.0, "5 eV": 6.3}, "plasmonic_quality_−ε1/ε2_at_633_nm": 0.24, "colour_CIELAB": {"L*": 81, "a*": 0, "b*": 5, "C*": 5}, "sunlight_absorbed_by_an_opaque_piece_percent": 40, "daylight_through_a_10_nm_film_percent": 26, "width_of_hyperbolic_range_eV": 0.0, "absorption_of_a_small_sphere_in_water_um2_per_um3": {"400 to 700 nm": 20, "700 to 1350 nm": 4.9}, "mean_interband_ε2_from_800_to_2500_nm": 35}, "structure": {"cell": {"a": 3.76, "c": 12.664}, "sites": [["La", "1a", 0, 0, 0], ["La", "2g", 0, 0, 0.3435], ["Ag", "1d", 0.5, 0.5, 0.5], ["In", "2h", 0.5, 0.5, 0.1747]], "relaxed_in": "r²SCAN", "starting_structure": "a calculated one from the Alexandria database"}, "ground_state": {"method": "r²SCAN", "program": "dft", "energy_above_hull_meV_per_atom": 19, "magnetic_order": "ferromagnetic", "kind_of_order_is_decided_in_this_method": false}, "notes_on_the_results": {"notes": ["The mean ε₁ first rises through zero at 0.55 eV, but with an ε₂ of 39 that is too damped to count as a plasmon. The lowest zero that is sharp, or has little loss, is the plasmon at 11.32 eV.", "Up to 8 eV, the mean ε₂ of the transitions between bands has a local peak of 41 at 0.9 eV. It is already over 1 at 0.3 eV, the lowest energy that is looked at, so no onset is given. A clear window, in which it stays under 1 just above the plasmon, is looked for only where the plasmon lies under 5 eV.", "At 633 nm, depending on the polarisation, it reflects 60% across c and 62% along c, a contrast of 2 points.", "The absorption of a small sphere of it in water has no strong, clear peak between 0.5 and 5 eV, but rises to 71 μm² per μm³ by 5 eV. The sphere's plasmon needs ε₁ near −3.5 and a small ε₂.", "From 4.24 eV to 5.34 eV, ε₁ is negative for one polarisation and positive for another, and that is the widest of several such stretches. But to count as hyperbolic it has to be larger in size than ε₂ in both, and no such range is 0.05 eV wide. Within that stretch it comes nearest at 5.04 eV, where ε is −2.4 + 6.3i across c and 1.6 + 6.3i along c.", "The remaining notes are on the crystal's structure and ground state.", "The magnetic order is undecided, since a rougher run with opposed spins, which are slight within the atomic spheres, ended near or below parallel spins and wasn't followed up. DFT often gives a metal weak moments that the real one lacks, so this one's may not be real."]}, "run_times": {"this_property": ["r²SCAN single point with independent-particle optics (6 atoms, 484 k-points, 242-point k-mesh for the optics, 126 bands, k·p interpolation between the k-points, spin-polarised): 2.6 min on 4 vCPUs (AMD EPYC)."]}}